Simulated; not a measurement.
{"property": "migration barrier of a dopant or an impurity", "host": "TiN", "host_structure": "rock-salt", "guest": "C", "defect": "C on a site of N, paired with a vacancy of N", "definition": "The highest point of the lowest path that was found on which the guest can travel without end in at least one direction, counted from the defect's lowest form (a form is a relaxed local minimum). As for diffusion in equilibrium, the path needn't pass through that form, though a guest that starts there has to get out of it first. Only paths on which the vacancy stays within 4.3 Å of the guest's site count, so the path has any way that the vacancy needs round the guest as well as their exchange. At most one host atom may be on a site of another element, and it has to stay near the guest. It leaves out the energy to form the vacancy.", "method": "Plane-wave PAW DFT in our DFT code, on the host's r²SCAN lattice, with the supercell fixed and all atoms free. Forms were relaxed from many starts and joined by climbing-image elastic bands, in r²SCAN at 420 eV, in 128 sites with 2×2×2 k-points. In all it took 9 relaxations and 7 bands in r²SCAN. r²SCAN's barrier is from single points on the deciding structures, at 520 eV with 4×4×4 k-points. It has no spin polarisation. There is no zero-point, thermal, spin–orbit or added dispersion term.", "known_errors": "r²SCAN missed 10 measured activation energies of solutes in Cu and Al by 0.23 eV on average (at worst 0.56 too low). No other host was checked. The search can miss a lower form or path. A second one, with other random starts and twice the effort, moved 3 of 97 barriers by over 0.1 eV. VASP, on the same structures, came within 0.02 eV of 18 r²SCAN barriers of closed-shell defects in hosts with a gap, on average, and 0.11 at worst.", "migration_barrier_eV": {"r2SCAN": 4.54}, "r2SCAN_barrier_is_for_travel": "in all three dimensions", "highest_hop_in_which_the_guest_moves": {"top_over_the_lowest_form_eV": {"r2SCAN": 4.54}, "top_over_its_own_lower_end_in_r2SCAN_as_relaxed_eV": 4.48}, "directions": {"about": "These are r²SCAN's as relaxed, and those by extent count from form A. Directions and planes are in the conventional cell, and stand for their equivalents, which together may span more dimensions than one path does. All but the lowest had a lighter search, and so are upper bounds.", "r2SCAN_barriers_by_extent_of_travel_eV": {"in all three dimensions": 4.54}}, "path": {"about": "Structures and energies here are r²SCAN's as relaxed, before the final single points, and energies count from form A. A letter stands for all of a form's copies by symmetry, and a hop may be taken either way. Up to five of the lowest forms are listed, with those on the path. Other atoms than those named may lie well off their sites.", "forms": {"A": {"r2SCAN_energy_eV": 0.0, "is": "C on a site of N, with a site of N empty 4.2 Å from its own. Nearest to the guest are 6 Ti at 2.04 to 2.11 Å."}, "B": {"r2SCAN_energy_eV": 0.07, "is": "C on a site of N, with a site of N empty 3.0 Å from its own. Nearest to the guest are 6 Ti at 2.08 to 2.11 Å."}}, "hops": [{"hop": 1, "between": ["B", "A"], "largest_moves": "N by 3.0 Å", "r2SCAN_energies_along_it_eV": [0.07, 1.27, 3.06, 3.94, 3.76, 2.61, 0.95, 0.01]}, {"hop": 2, "between": ["B", "B"], "largest_moves": "C by 3.0 Å", "r2SCAN_energies_along_it_eV": [0.07, 1.12, 3.77, 4.54, 4.04, 2.45, 0.72, 0.07], "is_the_highest": true}], "a_sequence_of_hops_that_repeats": [1, 2, 1], "at_the_highest_saddle": "Nearest to the guest are 2 Ti at 1.86 Å."}, "r2SCAN_as_relaxed_by_sites_in_the_supercell_eV": {"128": 4.54}, "structures": {"about": "The cells are the host's r²SCAN ones. The atoms are those within 4.5 Å of the guest, in Å from it, as r²SCAN relaxed them. The saddle needn't lie beside the lowest form.", "space_group": "Fm-3m (225)", "conventional_cell_ang": [[4.233, 0.0, 0.0], [0.0, 4.233, 0.0], [0.0, 0.0, 4.233]], "supercell_ang": [[0.0, 8.465, 8.465], [8.465, 0.0, 8.465], [8.465, 8.465, 0.0]], "lowest_form": ["C 0.00 0.00 0.00", "Ti 0.00 0.00 2.04", "Ti 0.00 0.00 -2.09", "Ti 0.00 2.11 0.00", "Ti 2.11 0.00 0.00", "Ti -2.11 0.00 0.00", "Ti 0.00 -2.11 0.00", "N -2.11 0.00 2.13", "N 0.00 2.11 2.12", "N 0.00 -2.11 2.13", "N 2.11 0.00 2.13", "N 2.12 0.00 -2.12", "N 0.00 2.12 -2.12", "N -2.12 0.00 -2.12", "N 2.12 2.12 0.00", "N -2.12 -2.12 0.00", "N 0.00 -2.12 -2.12", "N -2.12 2.12 0.00", "N 2.12 -2.12 0.00", "Ti 2.11 2.11 2.12", "Ti -2.11 -2.11 2.12", "Ti -2.11 2.11 2.12", "Ti 2.11 -2.11 2.12", "Ti 2.11 -2.11 -2.13", "Ti -2.11 2.11 -2.13", "Ti 2.11 2.11 -2.13", "Ti -2.11 -2.11 -2.13", "N -4.24 0.00 0.00", "N 0.00 4.24 0.00", "N 0.00 -4.24 0.00", "N 4.24 0.00 0.00", "N 0.00 0.00 -4.24"], "highest_saddle": ["C 0.00 0.00 0.00", "Ti 1.31 -1.31 0.00", "Ti -1.31 1.31 0.00", "Ti -0.99 -0.99 1.99", "Ti 0.99 0.99 -1.99", "Ti 1.00 1.00 1.98", "Ti -1.00 -1.00 -1.99", "N 1.12 -1.12 2.14", "N -1.12 1.12 2.14", "N 1.12 -1.12 -2.14", "N -1.12 1.12 -2.14", "Ti -1.06 -3.27 0.00", "Ti -3.27 -1.06 0.00", "Ti 3.27 1.06 0.00", "Ti 1.06 3.27 0.00", "N 1.07 -3.28 0.00", "N 3.28 -1.07 0.00", "N -3.28 1.07 0.00", "N -1.07 3.28 0.00", "N -1.05 -3.16 2.09", "N -3.16 -1.05 2.09", "N 3.16 1.05 -2.09", "N 1.05 3.16 -2.09", "N 3.16 1.05 2.09", "N 1.05 3.16 2.09", "N -1.05 -3.16 -2.09", "N -3.16 -1.05 -2.09", "Ti 3.20 -1.06 2.13", "Ti -1.06 3.20 2.13", "Ti 1.06 -3.20 -2.13", "Ti -3.20 1.06 -2.13", "Ti 1.06 -3.20 2.13", "Ti -3.20 1.06 2.13", "Ti 3.20 -1.06 -2.14", "Ti -1.06 3.20 -2.14", "N -1.05 -1.05 4.18", "N 1.05 1.05 -4.18", "N 1.05 1.05 4.18", "N -1.05 -1.05 -4.18", "Ti 1.06 -1.06 4.21", "Ti -1.06 1.06 4.21", "Ti 1.06 -1.06 -4.21", "Ti -1.06 1.06 -4.21", "N -3.17 -3.17 0.00", "N 3.17 3.17 0.00"]}, "warnings_in_any_run_including_those_set_aside": {"cutoff_below_recommended": "The cutoff of 420 eV is below the recommended 500 eV.", "neb_end_point": "The last end point has a residual force of 0.0862 eV/Å, so the barrier from this end point is underestimated."}, "run_times": ["a stretch of the search, which is many r²SCAN relaxations and elastic bands, in our DFT code, 2 runs (127 atoms): 1,262 to 4,842 s each on 16 vCPUs (AMD EPYC).", "r²SCAN single point, at the higher cutoff and on the finer mesh, in our DFT code, 3 runs (127 atoms): 352 to 411 s each on 16 vCPUs (AMD EPYC)."]}